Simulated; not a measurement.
{"material": "amorphous Ca₂Nb₂O₇ on 4H-SiC", "family": "amorphous insulators on GaN and silicon carbide", "design": {"channel": "4H-SiC", "host": "Nb", "guest": "Ca", "share": 0.5, "nitrogen": 0}, "what": "one cell of amorphous Ca₂Nb₂O₇", "formula": "Ca18Nb18O63", "method": "Quenched from the melt with the learned potential PET-MAD, which also gave the vibrations, and relaxed with its cell in r²SCAN (our DFT code). The gap with vibrations is from one snapshot, so its difference from the gap at rest is noisy. A gap is at Γ. It passes over one filled level for every 20 anions, and up to as many empty ones that are spread over fewer than ten atoms. The number of empty levels that are passed over is 0 in r²SCAN, 0 in HSE06, and in dielectric-dependent PBE0 0 at rest and 1 in the snapshot. So those four gaps may not all end on the same level. With no empty level passed over in each, and the same filled ones, the gaps would be 4.09, 5.16, 6.11 and 5.59 eV. Our DFT code is version 0.2.0, and VASP is version 6.6.1, in our patched build r10. PET-MAD gives forces in two ways, as the gradient of its energy and by a quicker direct prediction, which needn't agree with it. This cell was quenched with the gradient, and the glasses in the method's own check against measurements with the direct forces. The optical permittivity is from r²SCAN in VASP.", "check_against_measurements": {"summary": "Barriers for holes were compared with 18 photoemission values from three groups, mostly of simple oxides on GaN. A change of insulator within one group's values was 0.63 eV off, against 1.03 eV for predicting no change, but among the metal oxides alone it was hardly better than predicting no change. Barriers for electrons failed the same check (1.6 eV off, no better than no change), and oxynitrides, the interface's own dipole and the other properties are unchecked.", "properties": {"barrier for holes": {"bar": "missed, with an error in a change of 0.63 eV, where 0.5 was allowed and predicting no change gives 1.03", "least_change_taken_as_resolved": "0.65 eV"}}, "failed": {"barrier for electrons": "an error in a change of 1.63 eV, against a bar of 0.50 and 1.60 for predicting no change"}}, "known_limit": "Against 12 measured cases on GaN and SiC, ten of this method's conduction edges were within about 0.8 eV, as often high as low. MgO's was about 3 eV too low, and that of an oxide of Al and Ti 1.5 eV too high. So a change in the barrier for electrons between insulators was no better than predicting none.", "caveats": ["By our own rule, a cell is partly crystallised if its cations' strongest Bragg peak is over half a perfect crystal's. Glassy ones have 0.15 to 0.4 of it, and some lie between.", "The hybrid's gaps of these glasses can miss those of real films by about 2 eV either way. Silica's is 9.9 eV against a measured 8.9 (Afanas'ev and Stesmans, 2000), and MgO's barriers on GaN are 2.3 eV for holes and 0.1 for electrons, against a measured 1.2 and 2.8 (Supardan and colleagues, 2019)."], "quench_ps": 14.1, "partly_crystallised": false, "density_g_cm3": 3.796, "optical_permittivity_zz": 3.705, "gap_ev": {"r2scan": 4.092, "hse06": 5.158, "dielectric_dependent_pbe0": 6.111, "dielectric_dependent_pbe0_with_vibrations": 5.838}, "cations": {"Ca": {"anions_around": 6.167, "median_bond_angstrom": 2.372}, "Nb": {"anions_around": 5.333, "median_bond_angstrom": 1.939}}, "largest_force_left_ev_angstrom": 0.018, "structure_from_learned_potential": {"lattice_angstrom": [[11.423, 0.0, 0.0], [0.0, 11.423, 0.0], [0.0, 0.0, 11.423]], "sites_fractional": [["Nb", 0.1943, 0.2587, 0.7196], ["Nb", 0.0698, 0.0169, 0.6872], ["O", 0.7478, 0.5356, 0.4228], ["Ca", 0.4916, 0.2383, 0.6203], ["Ca", 0.5871, 0.0477, 0.1228], ["O", 0.5737, 0.3308, 0.847], ["Nb", 0.3176, 0.9698, 0.5418], ["Ca", 0.5701, 0.9443, 0.652], ["O", 0.4667, 0.4278, 0.2797], ["O", 0.5515, 0.4455, 0.6423], ["Nb", 0.5531, 0.5556, 0.1575], ["O", 0.3295, 0.2708, 0.4283], ["O", 0.1347, 0.571, 0.3233], ["Ca", 0.0469, 0.0441, 0.9913], ["O", 0.1362, 0.0965, 0.1872], ["O", 0.3743, 0.8342, 0.4726], ["O", 0.3456, 0.4805, 0.8218], ["Nb", 0.8244, 0.8925, 0.2043], ["O", 0.8056, 0.2956, 0.3646], ["O", 0.35, 0.7564, 0.9512], ["Ca", 0.8243, 0.6727, 0.73], ["Nb", 0.2515, 0.9682, 0.2323], ["O", 0.6245, 0.1196, 0.7363], ["O", 0.1146, 0.7543, 0.9163], ["O", 0.1858, 0.6154, 0.7017], ["O", 0.8814, 0.948, 0.0598], ["O", 0.2318, 0.3774, 0.6235], ["O", 0.1535, 0.8991, 0.6076], ["Ca", 0.8069, 0.6061, 0.0452], ["O", 0.9701, 0.2443, 0.017], ["Nb", 0.626, 0.1791, 0.8974], ["O", 0.346, 0.5407, 0.5004], ["Ca", 0.4931, 0.621, 0.8945], ["O", 0.668, 0.9899, 0.9311], ["Ca", 0.9247, 0.6357, 0.3636], ["Nb", 0.4463, 0.2747, 0.3248], ["Nb", 0.1992, 0.2408, 0.1278], ["Nb", 0.6995, 0.1651, 0.3797], ["O", 0.7413, 0.3031, 0.5952], ["Ca", 0.1786, 0.4081, 0.4403], ["O", 0.9376, 0.4769, 0.9183], ["O", 0.8188, 0.4938, 0.6556], ["Nb", 0.8014, 0.9108, 0.8793], ["Nb", 0.6827, 0.4216, 0.7364], ["Ca", 0.3031, 0.6772, 0.3619], ["Nb", 0.3297, 0.5515, 0.6702], ["O", 0.7548, 0.8734, 0.7183], ["O", 0.4988, 0.6546, 0.2926], ["O", 0.6916, 0.4685, 0.157], ["O", 0.2145, 0.1816, 0.9772], ["O", 0.6105, 0.6677, 0.0575], ["O", 0.6621, 0.842, 0.4966], ["O", 0.6811, 0.5569, 0.8255], ["O", 0.1166, 0.3612, 0.8299], ["O", 0.3403, 0.2165, 0.7738], ["O", 0.707, 0.2025, 0.035], ["Nb", 0.1024, 0.4909, 0.1829], ["Ca", 0.1513, 0.5408, 0.8947], ["O", 0.8863, 0.7369, 0.5451], ["O", 0.3546, 0.2349, 0.1727], ["Nb", 0.2166, 0.7735, 0.0369], ["O", 0.2175, 0.8063, 0.2255], ["O", 0.173, 0.6161, 0.0907], ["O", 0.1874, 0.1198, 0.6132], ["O", 0.9781, 0.4486, 0.4696], ["O", 0.7247, 0.0648, 0.5031], ["O", 0.4488, 0.0628, 0.5261], ["O", 0.0206, 0.1942, 0.7368], ["O", 0.4497, 0.4969, 0.0481], ["O", 0.2332, 0.0057, 0.3898], ["O", 0.4183, 0.6796, 0.7085], ["O", 0.5729, 0.2918, 0.4395], ["O", 0.1248, 0.3386, 0.2576], ["O", 0.4845, 0.1402, 0.966], ["O", 0.4092, 0.966, 0.2118], ["O", 0.3699, 0.9429, 0.7047], ["O", 0.2184, 0.9417, 0.0491], ["Ca", 0.3306, 0.0398, 0.8877], ["Ca", 0.8157, 0.142, 0.6745], ["O", 0.9275, 0.993, 0.5964], ["O", 0.1847, 0.3988, 0.0559], ["O", 0.9434, 0.4968, 0.1729], ["O", 0.1487, 0.9839, 0.8246], ["Ca", 0.2446, 0.7964, 0.7586], ["O", 0.666, 0.8829, 0.1996], ["Ca", 0.5333, 0.8461, 0.3419], ["Ca", 0.8221, 0.312, 0.1593], ["Nb", 0.8245, 0.4159, 0.4958], ["Ca", 0.5422, 0.5149, 0.4471], ["O", 0.7992, 0.2921, 0.8199], ["O", 0.5537, 0.1407, 0.2895], ["O", 0.9215, 0.0092, 0.8262], ["O", 0.881, 0.8994, 0.3664], ["Ca", 0.3888, 0.3358, 0.948], ["O", 0.8335, 0.7559, 0.9109], ["O", 0.8643, 0.7361, 0.1967], ["Nb", 0.8196, 0.88, 0.5193], ["Nb", 0.9558, 0.323, 0.8783], ["O", 0.7727, 0.089, 0.2565]]}, "structure_after_r2scan": {"lattice_angstrom": [[11.111, 0.29, 0.118], [0.29, 11.702, -0.332], [0.118, -0.332, 11.462]], "sites_fractional": [["Nb", 0.1945, 0.2575, 0.707], ["Nb", 0.0658, 0.0138, 0.7014], ["O", 0.7756, 0.5238, 0.4187], ["Ca", 0.4751, 0.2435, 0.5989], ["Ca", 0.5644, 0.0413, 0.1023], ["O", 0.5689, 0.3477, 0.8605], ["Nb", 0.3152, 0.9609, 0.5512], ["Ca", 0.5742, 0.9572, 0.6569], ["O", 0.4879, 0.4269, 0.2791], ["O", 0.5384, 0.4405, 0.6468], ["Nb", 0.5497, 0.561, 0.1608], ["O", 0.3425, 0.2665, 0.4102], ["O", 0.1299, 0.5738, 0.3261], ["Ca", 0.03, 0.054, 0.9983], ["O", 0.1552, 0.1115, 0.2152], ["O", 0.3802, 0.8266, 0.4779], ["O", 0.3391, 0.4923, 0.8287], ["Nb", 0.8249, 0.8951, 0.1955], ["O", 0.8223, 0.2878, 0.36], ["O", 0.3381, 0.7853, 0.9643], ["Ca", 0.8033, 0.6785, 0.7141], ["Nb", 0.2387, 0.9612, 0.2458], ["O", 0.6256, 0.1329, 0.7352], ["O", 0.1071, 0.7468, 0.9158], ["O", 0.1876, 0.6133, 0.6956], ["O", 0.8658, 0.9451, 0.0443], ["O", 0.2632, 0.3625, 0.6181], ["O", 0.1559, 0.8913, 0.6225], ["Ca", 0.7993, 0.6112, 0.0276], ["O", 0.9616, 0.2546, 0.0121], ["Nb", 0.6217, 0.1968, 0.8948], ["O", 0.354, 0.5375, 0.501], ["Ca", 0.4792, 0.6304, 0.9085], ["O", 0.6463, 0.9796, 0.9149], ["Ca", 0.9118, 0.6517, 0.3444], ["Nb", 0.4682, 0.2766, 0.3118], ["Nb", 0.2137, 0.2383, 0.1407], ["Nb", 0.7252, 0.1584, 0.3709], ["O", 0.7488, 0.3062, 0.5932], ["Ca", 0.193, 0.4137, 0.4416], ["O", 0.9322, 0.4789, 0.9131], ["O", 0.8066, 0.4977, 0.6519], ["Nb", 0.7964, 0.9127, 0.8762], ["Nb", 0.6772, 0.4237, 0.7376], ["Ca", 0.3009, 0.6768, 0.3742], ["Nb", 0.3402, 0.5477, 0.673], ["O", 0.7614, 0.8787, 0.7077], ["O", 0.5072, 0.6519, 0.307], ["O", 0.695, 0.4749, 0.1392], ["O", 0.2067, 0.1655, 0.9939], ["O", 0.5987, 0.6739, 0.0672], ["O", 0.663, 0.8516, 0.494], ["O", 0.6695, 0.5599, 0.8266], ["O", 0.1192, 0.3617, 0.8234], ["O", 0.3335, 0.2147, 0.777], ["O", 0.7131, 0.1928, 0.0262], ["Nb", 0.1057, 0.4922, 0.1807], ["Ca", 0.1327, 0.5481, 0.882], ["O", 0.8886, 0.7325, 0.5398], ["O", 0.3788, 0.2416, 0.1609], ["Nb", 0.1969, 0.7704, 0.0475], ["O", 0.252, 0.7938, 0.2259], ["O", 0.162, 0.6135, 0.0849], ["O", 0.1886, 0.1057, 0.6204], ["O", 0.004, 0.3955, 0.5118], ["O", 0.7346, 0.0679, 0.4965], ["O", 0.4414, 0.056, 0.5294], ["O", 0.0178, 0.1948, 0.7405], ["O", 0.4338, 0.5119, 0.06], ["O", 0.2143, 0.9794, 0.4049], ["O", 0.423, 0.674, 0.7172], ["O", 0.5849, 0.2838, 0.4357], ["O", 0.1316, 0.3479, 0.2606], ["O", 0.4782, 0.1557, 0.9589], ["O", 0.3969, 0.9811, 0.2134], ["O", 0.3753, 0.9372, 0.7085], ["O", 0.1337, 0.9207, 0.1005], ["Ca", 0.3337, 0.0492, 0.8765], ["Ca", 0.8174, 0.1461, 0.6689], ["O", 0.9344, 0.9885, 0.5947], ["O", 0.1909, 0.3891, 0.0587], ["O", 0.9429, 0.4987, 0.1738], ["O", 0.1482, 0.982, 0.8382], ["Ca", 0.2458, 0.7949, 0.7693], ["O", 0.6624, 0.8977, 0.2003], ["Ca", 0.5316, 0.846, 0.3412], ["Ca", 0.8208, 0.3244, 0.1555], ["Nb", 0.8428, 0.4042, 0.5004], ["Ca", 0.5565, 0.5127, 0.4481], ["O", 0.7939, 0.3006, 0.8177], ["O", 0.5886, 0.1476, 0.2649], ["O", 0.9158, 0.0147, 0.8236], ["O", 0.8833, 0.8721, 0.3599], ["Ca", 0.3748, 0.3531, 0.9508], ["O", 0.8181, 0.7577, 0.8949], ["O", 0.865, 0.7394, 0.1723], ["Nb", 0.8256, 0.877, 0.5182], ["Nb", 0.9541, 0.3245, 0.8748], ["O", 0.8196, 0.0692, 0.2618]]}, "run_times": ["r²SCAN and HSE06 on the channel's crystal in our DFT code (8 atoms): 8 s on 16 vCPUs (Intel Xeon).", "melt and quench of the insulator on the channel with PET-MAD, 10 runs (279 atoms): 787 to 3,043 s each on 16 vCPUs (AMD EPYC, Intel Xeon).", "r²SCAN relaxation of the stack in our DFT code, 10 runs (375 atoms): 302 to 831 s each on 16 vCPUs (Intel Xeon).", "melt, quench and vibrations of the glass with PET-MAD, on its energy's gradient, 6 runs (99 atoms): 2,931 to 3,126 s each on 4 vCPUs (AMD EPYC).", "r²SCAN relaxation of the glass in our DFT code, 6 runs (99 atoms): 154 to 1,970 s each on 16 vCPUs (AMD EPYC, Intel Xeon).", "levels of the glass in our DFT code, once with HSE06 and twice with dielectric-dependent PBE0, 6 runs (99 atoms): 512 to 617 s each on 16 vCPUs (Intel Xeon)."]}